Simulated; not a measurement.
{"material": "amorphous SiO₂/largely crystalline HfO₂ with an oxide layer of 75% Lu and 25% Dy", "family": "dipole layers between amorphous silica and largely crystalline hafnia", "design": {"dopant": "Dy", "codopant": "Lu", "share": 75}, "added_cations_1e14_per_cm2": {"Dy": 1.81, "Lu": 5.44}, "method": "Learned potentials made this structure. NEP89 quenched the two films, and PET-MAD relaxed them, and then, with every mass set to 25 u, melted the middle of the stack at 5000 K, held it at 3200 K for 4.5 ps, cooled it to 1400 K in 9 ps and then to 100 K, and relaxed it. r²SCAN in our DFT code at 500 eV (PAW, Γ point, dipole correction) then relaxed it for up to 12 steps, towards 0.12 eV/Å. Atoms tagged 0 stayed where the potentials put them, and those tagged 2 moved as one body. The undoped stacks' and crystalline oxides' values were calculated beforehand in our DFT code, with the same PAW files. A threshold shift is the vacuum step of a blank, which is the same stack with a layer of HfO₂, less this stack's. The learned potential is poor for open 4f shells, so it melted Y in place of Dy, and only the DFT relaxation tells the two apart. There Dy is trivalent, with its 4f electrons held in the core, so their levels are left out of the gap.", "check_against_measurements": "This method missed its check: for six elements, differences between mean shifts were 0.32 V off, where 0.25 was allowed and predicting no change gives 0.44. That supports a large change's direction, and not its size. The other quantities are unchecked. Measured with Dy alone, in other stacks: about −0.25 V from a 1 nm cap, of which an unknown share reached the interface (Van Elshocht et al., Journal of Vacuum Science and Technology B 27, 209, 2009). No measured shift was compared for Lu.", "limits": "There is no silicon channel, gate metal or fixed charge, and the layer was put at the interface by hand. The potentials have no explicit long-range electrostatics. PET-MAD's energies favour large dipoles more than r²SCAN's do, so it probably exaggerates differences between layers. The slab's free faces can set its gap. The melt's height is fixed by an assumed volume for each oxide, which the added thickness mostly repeats.", "note": "This is one small glass. Its step scatters from glass to glass by 0.6 to 1.2 V, depending on the layer, so only the mean of many is a prediction. A state's shares are as our DFT code divides it among the atoms, and another division would give other shares.", "caution": "Some of these results are doubtful; see the notes after them.", "zero_of_the_shifts": "The blank only adds HfO₂ to HfO₂, which should shift nothing, yet its vacuum step lies 0.26 ± 0.05 V from that of the stack with no layer, for an unknown cause. So the zero of these shifts is unsure by about that much, and those from the blank were mostly more negative than the measured ones.", "threshold_shift_of_all_cells_V": {"mean": -0.384, "standard_error": 0.072, "cells": 127, "mean_from_the_stack_with_no_layer": -0.117}, "r2SCAN": {"vacuum_step_hafnia_less_silica_eV": -2.121, "slab_gap_eV": 4.22, "highest_filled_state_shares": {"Si": 0.03, "O": 0.93, "Hf": 0.0, "Lu": 0.04, "Dy": 0.0}, "lowest_empty_state_shares": {"Si": 0.0, "O": 0.4, "Hf": 0.6, "Lu": 0.0, "Dy": 0.0}, "threshold_shift_V": 0.326, "largest_force_left_eV_per_angstrom": 0.295, "dopants": {"Dy": {"effective_coordination_number": 5.82, "oxygen_bond_angstrom": 2.3, "share_of_its_oxygens_on_Si": 0.45, "share_of_its_oxygens_on_Hf": 0.55}, "Lu": {"effective_coordination_number": 4.64, "oxygen_bond_angstrom": 2.149, "share_of_its_oxygens_on_Si": 0.42, "share_of_its_oxygens_on_Hf": 0.62}}, "Si_O_Si_bridges": 39, "oxygens_on_one_Si": 18, "O_O_bonds": 0}, "structure_from_the_learned_potentials": {"cell_angstrom": [10.5, 10.5, 29.0], "elements": "Si O O Si O O Si O O O O O O O O O O O Si Si O Si O O O O Si Si O O Si O O Si Si O Si O Si Si O O O O Si Si O O O O O O O Si Si O O O Si Si Si O O Si O O O Si O O O Si O O O O Hf O O O O Hf O O O O Hf O O O O O O Hf O Hf O O Hf O O O O Hf Hf Hf Hf Hf O Hf Hf Hf Hf O Hf Hf Hf O Hf O O O O Hf O Hf O O O O O O O O O O Hf O O Hf O Hf O O Lu O O Lu O O Lu Dy O O O O O O Lu Dy Lu Lu O O", "tags": "00100110100011011001000010011011101100100111100001101101110010010111010111121121111211222212122221221222112121112122112211122111221212221122211211111111111111111111", "positions_angstrom": [[9.808, 4.388, 6.005], [6.827, 3.411, 7.798], [7.405, 7.811, 17.248], [0.954, 9.727, 6.452], [6.502, 7.398, 5.456], [7.566, 7.878, 12.263], [3.0, 4.498, 9.195], [2.878, 5.903, 8.36], [8.486, 7.672, 9.794], [0.759, 0.532, 5.466], [5.803, 4.938, 6.008], [9.678, 7.114, 7.46], [5.553, 5.698, 12.306], [6.486, 0.813, 12.216], [9.866, 4.404, 7.619], [3.331, 8.471, 9.243], [9.85, 1.826, 12.13], [4.779, 7.23, 7.293], [6.358, 0.833, 6.44], [8.003, 8.755, 10.915], [8.28, 4.0, 5.61], [10.03, 7.358, 5.897], [0.396, 3.266, 5.512], [7.738, 0.859, 7.339], [6.108, 4.251, 10.268], [0.888, 8.255, 5.771], [6.811, 3.658, 6.202], [10.293, 5.742, 11.759], [2.043, 9.884, 10.986], [4.859, 0.7, 7.156], [10.472, 4.27, 9.125], [3.45, 7.853, 11.874], [7.594, 4.29, 14.287], [3.263, 0.778, 7.59], [5.802, 3.192, 9.075], [5.018, 6.623, 9.781], [3.914, 7.117, 8.636], [10.159, 9.804, 7.474], [5.975, 0.412, 10.762], [6.037, 6.415, 6.651], [4.265, 3.652, 8.617], [0.86, 5.046, 12.792], [5.913, 1.683, 9.711], [1.548, 3.82, 9.064], [5.044, 5.369, 10.814], [0.844, 1.93, 6.317], [7.196, 6.24, 7.81], [6.655, 10.052, 5.459], [10.175, 5.834, 5.33], [0.807, 1.34, 9.983], [10.479, 5.567, 10.145], [2.39, 1.992, 6.88], [10.486, 7.295, 12.208], [2.269, 0.966, 10.508], [7.415, 8.677, 5.853], [6.279, 2.057, 15.09], [9.533, 3.243, 9.94], [3.205, 1.027, 9.184], [9.21, 0.554, 7.986], [8.287, 7.394, 8.228], [9.846, 1.756, 10.503], [6.299, 2.237, 5.595], [8.869, 8.301, 5.209], [3.415, 9.014, 10.788], [10.222, 1.77, 7.516], [6.364, 9.308, 15.621], [4.552, 10.145, 10.954], [7.094, 3.346, 15.528], [7.6, 8.695, 7.496], [8.948, 0.736, 9.579], [2.43, 9.941, 7.12], [7.186, 7.874, 15.654], [1.207, 10.444, 17.812], [8.481, 7.522, 14.707], [4.431, 8.009, 17.653], [6.272, 9.023, 23.78], [6.4, 4.348, 18.524], [4.431, 0.023, 18.033], [2.774, 9.026, 23.782], [1.049, 5.016, 18.323], [10.091, 2.048, 18.36], [9.513, 8.753, 13.373], [2.452, 2.421, 19.262], [4.519, 6.62, 21.777], [2.735, 0.013, 20.059], [8.888, 10.336, 14.553], [4.517, 2.622, 23.354], [9.771, 6.584, 23.739], [1.021, 9.345, 21.968], [2.771, 3.771, 23.791], [9.754, 5.44, 20.161], [6.268, 1.329, 23.724], [9.84, 7.888, 19.473], [2.771, 10.46, 22.248], [1.013, 1.374, 21.769], [6.273, 10.46, 22.252], [4.517, 1.37, 21.768], [8.844, 5.248, 12.322], [9.772, 10.464, 22.254], [9.772, 9.028, 23.786], [1.506, 7.582, 17.745], [4.522, 9.343, 21.963], [8.021, 1.373, 21.772], [4.523, 7.876, 23.358], [0.956, 1.056, 19.472], [8.121, 1.16, 19.525], [1.018, 2.622, 23.359], [7.217, 6.065, 13.241], [6.266, 3.771, 23.781], [0.945, 6.682, 19.62], [8.2, 6.865, 19.636], [3.019, 4.201, 18.538], [8.024, 7.876, 23.359], [6.285, 5.548, 20.181], [6.269, 5.211, 22.258], [2.77, 5.212, 22.264], [6.218, 9.388, 17.916], [4.665, 5.562, 18.274], [1.022, 7.878, 23.364], [9.769, 1.332, 23.729], [2.828, 6.824, 15.011], [8.045, 5.513, 18.164], [9.757, 0.194, 20.186], [9.771, 5.214, 22.265], [8.024, 6.622, 21.776], [2.736, 9.119, 18.262], [0.455, 1.888, 14.794], [7.846, 0.139, 17.818], [8.022, 4.096, 21.971], [8.025, 9.345, 21.966], [2.994, 4.635, 16.598], [2.771, 6.583, 23.735], [6.238, 0.401, 19.986], [2.767, 1.329, 23.719], [1.02, 4.098, 21.976], [6.274, 6.581, 23.729], [4.348, 1.275, 19.612], [2.518, 1.702, 11.908], [4.516, 4.093, 21.966], [8.019, 2.625, 23.358], [9.768, 3.773, 23.791], [4.631, 6.966, 19.71], [2.859, 5.428, 20.138], [1.017, 6.625, 21.781], [1.375, 5.987, 16.326], [6.175, 4.295, 16.496], [2.833, 7.948, 19.874], [9.59, 4.104, 17.826], [6.348, 8.13, 19.57], [10.232, 4.854, 15.851], [1.992, 7.279, 13.146], [9.835, 0.888, 16.356], [0.927, 9.182, 13.752], [9.171, 9.627, 11.639], [8.528, 2.809, 16.178], [4.846, 3.036, 18.869], [6.88, 9.657, 10.211], [7.751, 3.015, 19.072], [4.5, 6.162, 16.174], [9.887, 3.734, 14.033], [6.851, 0.373, 14.163], [1.006, 0.82, 13.076], [3.491, 4.807, 10.738], [6.175, 6.764, 14.96]]}, "structure_after_r2SCAN": {"cell_angstrom": [10.5, 10.5, 29.0], "elements": "Si O O Si O O Si O O O O O O O O O O O Si Si O Si O O O O Si Si O O Si O O Si Si O Si O Si Si O O O O Si Si O O O O O O O Si Si O O O Si Si Si O O Si O O O Si O O O Si O O O O Hf O O O O Hf O O O O Hf O O O O O O Hf O Hf O O Hf O O O O Hf Hf Hf Hf Hf O Hf Hf Hf Hf O Hf Hf Hf O Hf O O O O Hf O Hf O O O O O O O O O O Hf O O Hf O Hf O O Lu O O Lu O O Lu Dy O O O O O O Lu Dy Lu Lu O O", "tags": "00100110100011011001000010011011101100100111100001101101110010010111010111121121111211222212122221221222112121112122112211122111221212221122211211111111111111111111", "positions_angstrom": [[9.808, 4.388, 6.005], [6.827, 3.411, 7.798], [7.31, 7.674, 17.18], [0.954, 9.727, 6.452], [6.502, 7.398, 5.456], [7.429, 7.897, 12.245], [2.982, 4.483, 9.168], [2.878, 5.903, 8.36], [8.445, 7.563, 9.802], [0.759, 0.532, 5.466], [5.803, 4.938, 6.008], [9.678, 7.114, 7.46], [5.399, 5.709, 12.305], [6.771, 0.834, 12.011], [9.866, 4.404, 7.619], [3.408, 8.508, 9.249], [9.826, 1.722, 12.091], [4.779, 7.23, 7.293], [6.358, 0.833, 6.44], [7.927, 8.679, 10.856], [8.28, 4.0, 5.61], [10.03, 7.358, 5.897], [0.396, 3.266, 5.512], [7.738, 0.859, 7.339], [6.072, 4.236, 10.295], [0.888, 8.255, 5.771], [6.811, 3.658, 6.202], [10.23, 5.573, 11.795], [2.144, 9.865, 11.031], [4.859, 0.7, 7.156], [10.477, 4.248, 9.118], [3.664, 7.966, 11.914], [7.2, 3.977, 13.899], [3.263, 0.778, 7.59], [5.802, 3.212, 9.06], [4.999, 6.594, 9.776], [3.914, 7.117, 8.636], [10.159, 9.804, 7.474], [6.096, 0.433, 10.635], [6.037, 6.415, 6.651], [4.265, 3.652, 8.617], [0.589, 4.646, 12.803], [5.941, 1.686, 9.612], [1.546, 3.783, 9.019], [4.975, 5.342, 10.804], [0.844, 1.93, 6.317], [7.196, 6.24, 7.81], [6.655, 10.052, 5.459], [10.175, 5.834, 5.33], [0.802, 1.243, 9.974], [10.496, 5.517, 10.175], [2.39, 1.992, 6.88], [10.488, 7.114, 12.318], [2.278, 0.956, 10.505], [7.415, 8.677, 5.853], [5.873, 1.692, 14.709], [9.565, 3.197, 9.937], [3.219, 1.002, 9.189], [9.21, 0.554, 7.986], [8.287, 7.394, 8.228], [9.845, 1.7, 10.473], [6.299, 2.237, 5.595], [8.869, 8.301, 5.209], [3.562, 9.072, 10.777], [10.222, 1.77, 7.516], [6.118, 8.958, 15.464], [4.656, 10.239, 10.996], [6.676, 3.006, 15.117], [7.6, 8.695, 7.496], [8.92, 0.709, 9.569], [2.43, 9.941, 7.12], [7.069, 7.616, 15.59], [0.813, 10.137, 17.387], [8.362, 7.365, 14.613], [4.133, 7.73, 17.321], [5.894, 8.668, 23.303], [5.999, 4.034, 18.068], [4.031, -0.255, 17.574], [2.395, 8.67, 23.305], [0.707, 4.692, 17.821], [9.674, 1.779, 18.064], [9.367, 8.666, 13.281], [2.072, 2.092, 18.796], [4.14, 6.265, 21.3], [2.358, -0.329, 19.601], [8.509, 10.153, 14.348], [4.138, 2.267, 22.877], [9.392, 6.229, 23.262], [0.642, 8.99, 21.491], [2.392, 3.416, 23.314], [9.37, 5.075, 19.635], [5.89, 0.974, 23.247], [9.505, 7.546, 19.066], [2.392, 10.105, 21.771], [0.634, 1.019, 21.292], [5.894, 10.105, 21.774], [4.138, 1.014, 21.291], [8.687, 5.21, 12.19], [9.393, 10.109, 21.777], [9.394, 8.672, 23.309], [1.157, 7.238, 17.25], [4.143, 8.988, 21.486], [7.642, 1.018, 21.295], [4.144, 7.521, 22.881], [0.586, 0.726, 19.06], [7.789, 0.919, 19.107], [0.64, 2.267, 22.882], [7.107, 5.929, 13.181], [5.887, 3.416, 23.304], [0.584, 6.341, 19.137], [7.802, 6.605, 19.13], [2.634, 3.872, 18.028], [7.645, 7.521, 22.882], [5.878, 5.222, 19.714], [5.89, 4.856, 21.78], [2.391, 4.856, 21.787], [5.853, 9.177, 17.67], [4.252, 5.254, 17.799], [0.643, 7.523, 22.886], [9.39, 0.977, 23.252], [2.582, 6.734, 14.725], [7.585, 5.241, 17.668], [9.382, -0.161, 19.729], [9.392, 4.859, 21.788], [7.645, 6.267, 21.299], [2.356, 8.776, 17.8], [0.194, 1.782, 14.749], [7.48, -0.065, 17.422], [7.643, 3.741, 21.494], [7.646, 8.99, 21.489], [2.64, 4.293, 16.073], [2.392, 6.228, 23.258], [5.855, 0.07, 19.488], [2.388, 0.974, 23.242], [0.641, 3.743, 21.499], [5.895, 6.226, 23.252], [3.934, 0.982, 19.144], [2.532, 1.735, 11.872], [4.138, 3.738, 21.489], [7.64, 2.27, 22.881], [9.39, 3.418, 23.314], [4.244, 6.642, 19.257], [2.483, 5.071, 19.666], [0.638, 6.27, 21.304], [1.013, 5.632, 15.781], [5.705, 3.928, 16.051], [2.416, 7.617, 19.421], [9.189, 3.858, 17.481], [5.942, 7.829, 19.269], [9.717, 4.671, 15.532], [1.974, 7.612, 13.006], [9.47, 0.624, 16.095], [0.764, 9.278, 13.718], [9.176, 9.475, 11.516], [8.104, 2.522, 15.811], [4.449, 2.73, 18.42], [6.861, 9.59, 10.068], [7.354, 2.767, 18.691], [4.202, 5.805, 15.724], [9.456, 3.426, 13.782], [6.463, -0.023, 13.856], [1.018, 0.872, 13.085], [3.426, 4.795, 10.72], [6.128, 6.434, 14.961]]}, "notes_on_the_results": {"known_limit": "Where our DFT code holds a lanthanide's 4f shell in the core, it uses pslibrary's PAW files with an added f projector. That projector was set by agreement with VASP, so a repeat in VASP isn't wholly independent. "}, "run_times": ["melt and quench of 2 cells with the learned potential PET-MAD, 64 runs (164 atoms): 2,667 to 5,602 s each on 4 vCPUs (AMD EPYC, Intel Xeon).", "r²SCAN relaxation in our DFT code, 127 runs (164 atoms): 112 to 2,844 s each on 16 vCPUs (AMD EPYC, Intel Xeon).", "HSE06 single point in our DFT code, 4 runs (164 atoms): 563 to 2,771 s each on 16 vCPUs (AMD EPYC, Intel Xeon)."]}